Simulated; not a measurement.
{"formula": "Y2FeAl3", "space_group": "P6_3/mmc", "property": "plasma frequency and Fermi velocity", "method": {"name": "r²SCAN", "program": "The DFT code and BoltzTraP2 26.3.1", "known_error": "In our tests on 28 metals, its plasma frequencies missed the measured ones by 13% in the median and were mostly too high, most of all in the magnets Fe and FeSn, at 1.7 and 2.6 times the measured."}, "notes": ["BoltzTraP2 interpolated the bands from 540 irreducible k-points. The sums over the Fermi surface are at 300 K, without spin–orbit coupling. The plasma frequency is Drude's, unscreened. All electrons are taken to have one mean free path λ, which isn't calculated. Correlations that make electrons heavier are left out.", "These are the figures of the magnetic order that is given, and can change much with that order.", "The remaining notes are on the crystal's structure and ground state.", "r²SCAN puts the magnetic metals Cr, Fe and Co too low in energy beside many of their compounds, so one that has been made can seem unstable, most of all where that element is among its competing phases.", "r²SCAN can give a metal moments that are too large, or that the real one lacks, and can choose the wrong order."], "caution": "The crystal's structure or ground state is in some doubt; see the notes after the results.", "structure": {"cell": {"a": 5.551, "c": 8.736}, "sites": [["Y", "4f", "1/3", "2/3", 0.0598], ["Fe", "2a", 0, 0, 0], ["Al", "6h", 0.8358, 0.6716, 0.25]], "relaxed_in": "r²SCAN", "starting_structure": "a calculated one from the Alexandria database"}, "values": {"plasma_frequency_eV": 2.11, "rms_fermi_velocity_1e5_m_per_s": 2.21, "resistivity_times_mean_free_path_1e-16_ohm_m2": 27.0, "lowest_plasma_frequency_eV": 2.0, "highest_plasma_frequency_eV": 2.33, "resistivity_times_mean_free_path_along_best_axis_1e-16_ohm_m2": 20.1, "resistivity_times_mean_free_path_along_worst_axis_1e-16_ohm_m2": 32.5}, "ground_state": {"method": "r²SCAN", "program": "dft", "energy_above_hull_meV_per_atom": 12, "magnetic_order": "antiferromagnetic"}, "notes_on_the_results": {"notes": ["The plasma frequency is 2.00 eV in the ab plane and 2.33 along c, with a root mean square of 2.11. On their own k-mesh, these sums have 0.68 states per eV and atom at the Fermi level.", "The resistivity times λ is 32.5 × 10⁻¹⁶ Ω m² in the ab plane and 20.1 along c, with a harmonic mean of 27.0.", "The remaining notes are on the crystal's structure and ground state.", "A non-collinear magnetic order, of which none was calculated, is likely to be lower."]}, "run_times": {"this_property": ["r²SCAN single point with band energies, 8 runs (24 atoms, 192 k-points, spin-polarised): from 37 s (bands at 40 k-points) to 97 s (bands at 320 k-points) on 16 vCPUs (AMD EPYC), summing to 8.8 min.", "BoltzTraP2, band interpolation and Boltzmann transport, 4 runs (24 atoms, 28 bands): from 4 s (40 irreducible k-points) to 6 s (540 irreducible k-points) on 4 vCPUs (Intel Xeon), summing to 19 s.", "Together these used 2.4 vCPU-hours."]}}